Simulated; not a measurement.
{"material": "amorphous SiO₂/largely crystalline HfO₂ with an oxide layer of 50% La and 50% Nb", "family": "dipole layers between amorphous silica and largely crystalline hafnia", "design": {"dopant": "La", "codopant": "Nb", "share": 50}, "added_cations_1e14_per_cm2": {"La": 3.63, "Nb": 3.63}, "method": "Learned potentials made this structure. NEP89 quenched the two films, and PET-MAD relaxed them, and then, with every mass set to 25 u, melted the middle of the stack at 5000 K, held it at 3200 K for 4.5 ps, cooled it to 1400 K in 9 ps and then to 100 K, and relaxed it. r²SCAN at 500 eV (PAW, Γ point, dipole correction) then relaxed it for up to 12 steps, towards 0.12 eV/Å. Atoms tagged 0 stayed where the potentials put them, and those tagged 2 moved as one body. The undoped stacks' and crystalline oxides' values were calculated beforehand in the DFT code, with the same PAW files. A threshold shift is the vacuum step of a blank, which is the same stack with a layer of HfO₂, less this stack's.", "check_against_measurements": "This method missed its check: for six elements, differences between mean shifts were 0.32 V off, where 0.25 was allowed and predicting no change gives 0.44. That supports a large change's direction, and not its size. The other quantities are unchecked. No measured shift was compared for Nb.", "limits": "There is no silicon channel, gate metal or fixed charge, and the layer was put at the interface by hand. The potentials have no explicit long-range electrostatics. PET-MAD's energies favour large dipoles more than r²SCAN's do, so it probably exaggerates differences between layers. The slab's free faces can set its gap. The melt's height is fixed by an assumed volume for each oxide, which the added thickness mostly repeats.", "note": "This is one small glass. Its step scatters from glass to glass by 0.6 to 1.2 V, depending on the layer, so only the mean of many is a prediction. A state's shares are as the DFT code divides it among the atoms, and another division would give other shares.", "zero_of_the_shifts": "The blank only adds HfO₂ to HfO₂, which should shift nothing, yet its vacuum step lies 0.26 ± 0.05 V from that of the stack with no layer, for an unknown cause. So the zero of these shifts is unsure by about that much, and those from the blank were mostly more negative than the measured ones.", "threshold_shift_of_all_cells_V": {"mean": -0.347, "standard_error": 0.067, "cells": 127, "mean_from_the_stack_with_no_layer": -0.077}, "r2SCAN": {"vacuum_step_hafnia_less_silica_eV": -0.451, "slab_gap_eV": 3.441, "highest_filled_state_shares": {"Si": 0.0, "O": 0.95, "Hf": 0.05, "La": 0.0, "Nb": 0.0}, "lowest_empty_state_shares": {"Si": 0.01, "O": 0.3, "Hf": 0.02, "La": 0.09, "Nb": 0.58}, "threshold_shift_V": -1.029, "largest_force_left_eV_per_angstrom": 0.092, "dopants": {"La": {"effective_coordination_number": 4.59, "oxygen_bond_angstrom": 2.367, "share_of_its_oxygens_on_Si": 0.47, "share_of_its_oxygens_on_Hf": 0.29}, "Nb": {"effective_coordination_number": 4.53, "oxygen_bond_angstrom": 1.919, "share_of_its_oxygens_on_Si": 0.22, "share_of_its_oxygens_on_Hf": 0.44}}, "Si_O_Si_bridges": 42, "oxygens_on_one_Si": 12, "O_O_bonds": 0}, "structure_from_the_learned_potentials": {"cell_angstrom": [10.5, 10.5, 30.0], "elements": "Si O Si O O O O O O Si O O Si O O O Si O O O Si O O O Si O O O O O Si O Si Si Si Si Si Si O O O O O Si Si O O O Si O O Si O Si Si O O Si O Si O O O O Si O O O O O Si O O Hf O O O O O O O O Hf Hf O Hf O O Hf O O O O O O O O O Hf Hf Hf Hf Hf Hf Hf O Hf O O O O O Hf Hf Hf Hf O O O Hf O O O Hf O O O Hf O O O O O Hf Hf O O O O Hf O Hf O O La O La O O La O O Nb O La O O O O Nb O O O O O Nb O Nb", "tags": "001010011000010001111111000001010000111000110110110101100110010001101110211221221112112121212112221212111221111211212211222211222212122112121221111111111111111111111111", "positions_angstrom": [[4.132, 8.754, 6.092], [2.688, 8.373, 5.39], [0.846, 9.951, 12.472], [7.721, 10.191, 6.453], [0.088, 9.186, 13.662], [3.812, 10.216, 6.7], [1.936, 1.716, 6.21], [6.536, 2.249, 10.734], [2.714, 6.989, 12.27], [5.612, 3.394, 6.804], [0.353, 2.418, 8.3], [10.269, 0.332, 6.806], [8.254, 7.881, 8.628], [9.544, 2.741, 10.514], [8.756, 3.938, 8.063], [3.432, 5.638, 8.51], [9.342, 2.672, 8.894], [1.695, 2.349, 10.756], [5.108, 0.675, 13.172], [7.846, 6.129, 12.376], [4.03, 7.618, 11.519], [6.395, 4.837, 10.494], [9.654, 4.005, 15.453], [1.345, 6.455, 10.156], [0.407, 1.832, 6.762], [3.043, 1.366, 8.48], [9.001, 9.326, 8.61], [4.945, 4.82, 6.381], [0.233, 7.231, 5.712], [1.105, 8.84, 11.303], [9.237, 6.753, 6.15], [3.594, 7.803, 9.968], [8.638, 3.799, 6.436], [2.546, 6.866, 9.135], [3.883, 5.871, 6.955], [1.753, 7.31, 6.238], [1.208, 7.218, 11.6], [9.584, 2.908, 14.269], [3.696, 0.648, 10.864], [9.83, 2.774, 5.935], [2.514, 5.866, 6.06], [5.71, 3.415, 8.408], [0.099, 3.051, 12.941], [0.081, 0.881, 16.234], [7.04, 8.724, 6.234], [5.461, 6.88, 11.624], [9.596, 7.416, 15.322], [8.46, 1.379, 8.416], [5.707, 3.425, 10.013], [10.443, 0.684, 11.854], [4.424, 7.41, 6.98], [10.197, 8.942, 17.987], [5.634, 8.903, 5.43], [6.895, 6.277, 11.076], [0.274, 2.268, 11.523], [9.16, 6.843, 7.773], [8.917, 5.226, 5.722], [3.113, 1.918, 10.035], [7.729, 7.24, 10.03], [3.354, 1.25, 6.911], [6.888, 8.104, 7.756], [10.425, 6.806, 12.469], [7.098, 3.296, 6.139], [4.581, 2.198, 6.4], [8.854, 0.055, 7.566], [7.919, 9.137, 13.12], [8.067, 2.856, 13.618], [1.863, 7.658, 7.857], [8.872, 8.03, 18.21], [2.006, 6.163, 14.889], [3.847, 0.067, 12.358], [8.114, 7.74, 5.487], [9.182, 1.549, 24.555], [8.049, 6.88, 16.65], [5.484, 4.385, 20.145], [6.373, 1.546, 24.606], [9.183, 5.051, 24.553], [8.546, 3.188, 18.677], [1.443, 3.297, 22.794], [3.939, 8.547, 24.556], [8.121, 8.543, 20.937], [8.168, 5.017, 20.788], [4.776, 7.648, 17.648], [10.478, 10.296, 24.182], [2.624, 1.559, 21.043], [4.056, 2.942, 20.363], [3.934, 1.554, 24.551], [8.815, 5.607, 18.181], [7.811, 1.548, 23.083], [2.948, 5.005, 20.868], [3.974, 6.796, 22.597], [2.321, 0.011, 12.992], [9.189, 8.549, 24.556], [6.647, 0.365, 16.157], [2.454, 3.194, 15.937], [3.93, 5.051, 24.557], [6.372, 5.047, 24.607], [3.968, 3.304, 22.597], [6.902, 4.452, 18.545], [5.228, 6.798, 24.182], [10.166, 4.056, 17.526], [2.562, 5.049, 23.081], [9.348, 3.151, 20.516], [8.854, 6.832, 20.089], [4.781, 6.353, 20.56], [6.694, 3.298, 22.793], [10.48, 6.798, 24.178], [0.373, 4.098, 19.588], [1.612, 0.454, 15.934], [5.086, 1.257, 20.021], [10.286, 1.35, 20.563], [9.22, 3.296, 22.599], [1.699, 5.743, 19.349], [1.391, 0.129, 20.317], [7.81, 5.048, 23.082], [4.424, 9.851, 20.454], [9.222, 10.296, 22.598], [1.124, 5.048, 24.604], [1.026, 8.161, 17.606], [8.617, 10.463, 20.404], [1.123, 1.547, 24.61], [6.38, 8.549, 24.608], [6.697, 10.297, 22.79], [5.223, 3.298, 24.18], [5.365, 8.252, 20.918], [7.498, 0.172, 18.809], [6.698, 6.799, 22.796], [5.23, 10.296, 24.181], [1.447, 10.298, 22.794], [3.973, 10.294, 22.599], [10.285, 9.626, 19.467], [9.223, 6.799, 22.596], [4.162, 5.8, 16.905], [2.566, 8.549, 23.082], [2.559, 1.548, 23.083], [6.092, 2.704, 17.887], [3.081, 3.032, 18.638], [1.449, 6.8, 22.788], [7.85, 1.702, 21.036], [10.474, 3.296, 24.183], [6.202, 6.486, 18.953], [7.815, 8.548, 23.084], [1.13, 8.546, 24.605], [0.272, 6.82, 20.113], [6.632, 4.757, 14.296], [4.437, 4.645, 14.324], [7.358, 1.065, 12.359], [1.274, 5.23, 17.467], [3.473, 6.937, 19.194], [1.645, 8.373, 15.449], [4.888, 9.566, 18.486], [4.341, 9.003, 12.302], [2.643, 1.758, 17.247], [9.805, 1.411, 14.904], [5.837, 9.176, 14.798], [2.215, 0.418, 18.62], [0.271, 2.102, 17.306], [6.985, 5.107, 16.557], [4.104, 3.18, 10.31], [6.027, 0.821, 17.82], [3.994, 8.425, 15.931], [7.315, 7.005, 14.613], [9.836, 10.075, 16.849], [2.581, 9.062, 20.873], [4.22, 1.061, 16.807], [8.92, 7.619, 13.532], [6.522, 8.098, 16.772], [3.127, 4.953, 15.622]]}, "structure_after_r2SCAN": {"cell_angstrom": [10.5, 10.5, 30.0], "elements": "Si O Si O O O O O O Si O O Si O O O Si O O O Si O O O Si O O O O O Si O Si Si Si Si Si Si O O O O O Si Si O O O Si O O Si O Si Si O O Si O Si O O O O Si O O O O O Si O O Hf O O O O O O O O Hf Hf O Hf O O Hf O O O O O O O O O Hf Hf Hf Hf Hf Hf Hf O Hf O O O O O Hf Hf Hf Hf O O O Hf O O O Hf O O O Hf O O O O O Hf Hf O O O O Hf O Hf O O La O La O O La O O Nb O La O O O O Nb O O O O O Nb O Nb", "tags": "001010011000010001111111000001010000111000110110110101100110010001101110211221221112112121212112221212111221111211212211222211222212122112121221111111111111111111111111", "positions_angstrom": [[4.132, 8.754, 6.092], [2.688, 8.373, 5.39], [0.871, 9.953, 12.376], [7.721, 10.191, 6.453], [0.098, 9.187, 13.55], [3.812, 10.216, 6.7], [1.936, 1.716, 6.21], [6.554, 2.235, 10.685], [2.735, 7.061, 12.243], [5.612, 3.394, 6.804], [0.353, 2.418, 8.3], [10.269, 0.332, 6.806], [8.254, 7.881, 8.628], [9.548, 2.756, 10.499], [8.756, 3.938, 8.063], [3.432, 5.638, 8.51], [9.342, 2.672, 8.894], [1.716, 2.382, 10.706], [5.128, 0.703, 13.126], [7.89, 6.094, 12.304], [4.062, 7.64, 11.478], [6.406, 4.836, 10.457], [9.7, 4.014, 15.32], [1.366, 6.424, 10.146], [0.407, 1.832, 6.762], [3.043, 1.366, 8.48], [9.001, 9.326, 8.61], [4.945, 4.82, 6.381], [0.233, 7.231, 5.712], [1.109, 8.845, 11.198], [9.237, 6.753, 6.15], [3.612, 7.81, 9.929], [8.638, 3.799, 6.436], [2.546, 6.866, 9.135], [3.883, 5.871, 6.955], [1.753, 7.31, 6.238], [1.23, 7.236, 11.558], [9.623, 2.909, 14.156], [3.722, 0.666, 10.818], [9.83, 2.774, 5.935], [2.514, 5.866, 6.06], [5.71, 3.415, 8.408], [0.166, 3.083, 12.87], [0.157, 0.85, 16.057], [7.04, 8.724, 6.234], [5.476, 6.871, 11.592], [9.646, 7.389, 15.186], [8.46, 1.379, 8.416], [5.718, 3.42, 10.008], [10.482, 0.7, 11.776], [4.424, 7.41, 6.98], [10.285, 8.903, 17.789], [5.634, 8.903, 5.43], [6.906, 6.263, 11.045], [0.305, 2.287, 11.47], [9.16, 6.843, 7.773], [8.917, 5.226, 5.722], [3.135, 1.944, 10.02], [7.725, 7.258, 10.02], [3.354, 1.25, 6.911], [6.888, 8.104, 7.756], [10.446, 6.791, 12.397], [7.098, 3.296, 6.139], [4.581, 2.198, 6.4], [8.854, 0.055, 7.566], [7.955, 9.127, 12.943], [8.113, 2.864, 13.504], [1.863, 7.658, 7.857], [8.962, 8.002, 18.034], [2.022, 6.114, 14.704], [3.885, 0.085, 12.306], [8.114, 7.74, 5.487], [9.279, 1.527, 24.319], [8.103, 6.867, 16.504], [5.577, 4.361, 19.949], [6.47, 1.525, 24.369], [9.28, 5.03, 24.317], [8.663, 3.155, 18.469], [1.54, 3.276, 22.558], [4.035, 8.526, 24.32], [8.238, 8.525, 20.715], [8.256, 4.977, 20.558], [4.844, 7.622, 17.457], [10.574, 10.274, 23.946], [2.726, 1.542, 20.804], [4.143, 2.921, 20.123], [4.03, 1.532, 24.315], [8.92, 5.578, 17.991], [7.907, 1.527, 22.846], [3.048, 4.978, 20.642], [4.071, 6.775, 22.36], [2.351, -0.025, 12.91], [9.286, 8.528, 24.32], [6.783, 0.391, 15.952], [2.478, 3.129, 15.69], [4.027, 5.03, 24.321], [6.469, 5.025, 24.37], [4.065, 3.283, 22.36], [7.009, 4.416, 18.39], [5.324, 6.776, 23.946], [10.268, 4.029, 17.345], [2.658, 5.028, 22.844], [9.468, 3.117, 20.301], [8.962, 6.802, 19.902], [4.885, 6.337, 20.354], [6.79, 3.277, 22.557], [10.577, 6.776, 23.942], [0.495, 4.08, 19.392], [1.681, 0.417, 15.733], [5.186, 1.243, 19.792], [10.394, 1.325, 20.344], [9.316, 3.275, 22.363], [1.808, 5.716, 19.13], [1.494, 0.103, 20.092], [7.907, 5.027, 22.846], [4.517, 9.839, 20.225], [9.319, 10.275, 22.362], [1.22, 5.027, 24.367], [1.111, 8.111, 17.413], [8.722, 10.441, 20.18], [1.22, 1.526, 24.373], [6.476, 8.528, 24.372], [6.793, 10.276, 22.554], [5.319, 3.277, 23.944], [5.466, 8.249, 20.687], [7.585, 0.131, 18.599], [6.795, 6.778, 22.559], [5.327, 10.275, 23.944], [1.543, 10.277, 22.558], [4.069, 10.273, 22.363], [10.395, 9.609, 19.249], [9.32, 6.778, 22.36], [4.22, 5.77, 16.709], [2.662, 8.528, 22.846], [2.656, 1.527, 22.847], [6.195, 2.682, 17.714], [3.181, 3.022, 18.39], [1.546, 6.778, 22.552], [7.955, 1.681, 20.804], [10.57, 3.275, 23.946], [6.298, 6.468, 18.756], [7.911, 8.527, 22.847], [1.226, 8.525, 24.369], [0.378, 6.792, 19.886], [6.628, 4.735, 14.193], [4.437, 4.598, 14.166], [7.411, 1.032, 12.3], [1.414, 5.169, 17.247], [3.57, 6.925, 18.999], [1.718, 8.346, 15.263], [4.968, 9.562, 18.257], [4.416, 9.034, 12.214], [2.743, 1.726, 17.019], [9.85, 1.404, 14.756], [5.903, 9.175, 14.673], [2.331, 0.392, 18.404], [0.366, 2.066, 17.127], [7.039, 5.1, 16.411], [4.118, 3.206, 10.311], [6.125, 0.802, 17.614], [4.06, 8.375, 15.735], [7.348, 7.027, 14.483], [9.92, 10.028, 16.648], [2.68, 9.037, 20.642], [4.332, 1.054, 16.568], [8.953, 7.618, 13.423], [6.591, 8.106, 16.628], [3.123, 4.918, 15.474]]}, "run_times": ["melt and quench of 2 cells with the learned potential PET-MAD, 64 runs (168 atoms): 2,417 to 5,120 s each on 4 vCPUs (AMD EPYC, Intel Xeon).", "r²SCAN relaxation, 127 runs (168 atoms): 125 to 1,059 s each on 16 vCPUs (AMD EPYC, Intel Xeon).", "HSE06 single point, 4 runs (168 atoms): 414 to 1,059 s each on 16 vCPUs (AMD EPYC, Intel Xeon)."]}